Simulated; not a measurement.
{"formula": "Ca2RuPdN", "space_group": "P4/mmm", "property": "electric field gradients and quadrupole couplings", "method": {"name": "r²SCAN", "program": "dft", "known_error": "In our tests on 74 crystals, 83 quadrupole couplings of various elements lay typically 10% from the measured ones, and within 25% four times in five, though small ones can be far off."}, "notes": ["The gradients are for atoms at rest. Vzz is the tensor's principal value of largest size. A coupling is the size of eQVzz/h, for the isotope's tabulated quadrupole moment Q (Stone, IAEA, INDC(NDS)-0833, 2021)."], "caution": "Some of these results are doubtful; see the notes after them.", "structure": {"cell": {"a": 4.915, "c": 3.764}, "sites": [["Ca", "2e", 0, 0.5, 0.5], ["Ru", "1a", 0, 0, 0], ["Pd", "1c", 0.5, 0.5, 0], ["N", "1b", 0, 0, 0.5]], "relaxed_in": "r²SCAN", "starting_structure": "a calculated one from the Alexandria database"}, "values": {"sites": {"Ca": {"Vzz_1e21_V_per_m2": -4.06, "asymmetry": 0.89, "isotope": "43Ca", "quadrupole_coupling_size_MHz": 4.01, "highest_NQR_line_MHz": 0.787}, "Ru": {"Vzz_1e21_V_per_m2": -19.0, "asymmetry": 0.0, "isotope": "101Ru", "quadrupole_coupling_size_MHz": 211, "highest_NQR_line_MHz": 63.4}, "Pd": {"Vzz_1e21_V_per_m2": null}, "N": {"Vzz_1e21_V_per_m2": -4.69, "asymmetry": 0.0, "Vzz_axis": "along c (towards a neighbouring Ru)", "isotope": "14N", "quadrupole_coupling_size_MHz": 2.32, "highest_NQR_line_MHz": 1.74}}}, "ground_state": {"method": "r²SCAN", "program": "dft", "energy_above_hull_meV_per_atom": 105, "magnetic_order": "none"}, "notes_on_the_results": {"notes": ["In 10²¹ V/m², Vzz comes out as +8.34 (asymmetry 0.00) at Pd. That isn't given as a value, since it's what is left of large parts that cancel, on which our codes have disagreed.", "By Löwdin's projections, N's p orbital along the axis of Vzz holds 1.45 electrons, and the two across it 1.34 each on average. These counts move charge from anions to cations, so they compare only between sites with like neighbours, and to about 0.03 electron. In our tests an imbalance of under 0.2 electron followed the gradient poorly.", "At Ca and Ru, a coarser mesh of k-points may change the gradient by up to a quarter, or by 0.04 × 10²¹ V/m² where it is small.", "Where the asymmetry is near 1, Vzz's sign and axis say little."]}, "run_times": {"this_property": ["r²SCAN single point with electric field gradients, 2 runs (5 atoms): 29 s (1,944 k-points) and 40 s (4,312 k-points) on 4 vCPUs (Intel Xeon).", "r²SCAN single point (5 atoms, 882 k-points): 18 s on 4 vCPUs (Intel Xeon).", "Together these used 5.8 vCPU-minutes."]}}